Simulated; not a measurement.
{"formula": "Ba2AgSi3", "space_group": "Fddd", "property": "point defect", "of": {"defect": "N on Si's site", "site": ["Si", "16f", 0.125, 0.4653, 0.125]}, "method": {"name": "r²SCAN supercell at one k-point, searched from several starting structures in PBEsol, corrected for its size, and set against HSE06's band edges", "program": "VASP 6.6.1, with our DFT code for the band edges and the permittivity, and pydefect 0.10.1 for the correction", "known_error": "Twenty donors' levels were 0.15 eV from measured ones on average, but the seven deeper than 0.1 eV were 0.4 off and the worst 1.4; formation energies were 0.5 eV off for Schottky and Frenkel pairs, nearly all in halides, and a like calculation of neutral oxygen vacancies was 0.8 eV off; those tests had no host whose gap r²SCAN closes."}, "notes": ["Aligned by the mean electrostatic potential, HSE06's valence-band top lies 0.11 eV below r²SCAN's, and its conduction-band bottom 0.02 eV below r²SCAN's, whose gap is 0.07 eV with the supercell's settings. Unless it is said below, a deep level stays put while those edges move, so its depth changes by that edge's shift.", "N₂ is taken as no richer than at 1000 K and 1 bar, and all else is at 0 K.", "Only the nearest neighbours are listed, so longer bonds may be left out.", "The remaining notes are on the crystal's structure and ground state.", "In an intermetallic compound, boride, carbide or silicide of a transition metal, the gap in r²SCAN can be too wide as well as too narrow."], "caution": "Some of these results are doubtful; see the notes after them.", "values": {"host_band_gap_eV": 0.17, "stable_charges": [1, 0], "transition_levels": [{"charges": "+1/0", "above_valence_band_eV": 0.16, "below_conduction_band_eV": 0.01, "kind": "shallow donor"}], "formation_energy_with_fermi_level_at_valence_band_top_eV": {"+1": 2.18, "0": 2.34}, "formation_energy_with_fermi_level_in_mid_gap_eV": 2.26, "growth_for_these_energies": {"favours_the_defect": "most", "chemical_potentials_from_elements_at_0_K_eV": {"N": -2.21, "Si": -0.72}, "in_equilibrium_with": ["solid BaAg₂ from the Materials Project", "solid BaSi from the Materials Project", "solid BaSiN₂ from the Materials Project"]}}, "structure": {"origin_choice": 2, "cell": {"a": 8.615, "b": 14.934, "c": 19.893}, "sites": [["Ba", "16g", 0.125, 0.125, 0.0006], ["Ba", "16g", 0.125, 0.125, 0.5004], ["Ag", "16f", 0.125, 0.292, 0.125], ["Si", "16f", 0.125, 0.4653, 0.125], ["Si", "32h", 0.114, 0.2953, 0.878]], "relaxed_in": "r²SCAN", "starting_structure": "a measured one from the Crystallography Open Database"}, "ground_state": {"method": "r²SCAN", "program": "our DFT code", "energy_above_hull_meV_per_atom": 0, "magnetic_order": "none"}, "notes_on_the_results": {"notes": ["Charges from +1 to −1 were calculated, in a supercell of 72 atoms whose images lie 12.4 Å apart. There, at one mean-value k-point, away from Γ, VASP relaxed twelve defect structures with PBEsol, and then, with r²SCAN, the best at each charge that the defect held. A relaxation stops, often at its first step in the second functional, once it is predicted to gain under 4 meV more in the first or 8 meV in the second, and that gain is counted. One that runs out of steps may have up to 50 meV left. The size correction (after Kumagai and Oba) uses a static permittivity of 27 to 41 by axis, from our DFT code's perturbation theory with r²SCAN. That functional gives this crystal a direct gap of only 0.11 eV, so the permittivity is a rough one, from a coarse k-mesh that avoids the points of high symmetry. Of two sites it is on the one that is lowest at a charge of +1, by 0.11 eV in PBEsol. Its other charges were started only there, and on another site its levels may differ.", "The level (+1/0) is shallow: no deeper state of its electron was found by a search that began in PBEsol, and a hydrogen-like model with a calculated band mass of 0.79 free-electron masses binds it by roughly 0.011 eV.", "At a charge of +1, it has 2 Si at 1.77 Å, where Si had 2 Si at 2.38 Å and 1 Ag at 2.59 Å (of which 1 Ag is now 3.81 Å away), and lies 0.8 Å off the site.", "With the Fermi level at the valence-band top, the formation energy is 3.54 eV at a charge of −1. By these runs that charge is never stable, and in a larger cell the defect may not keep it.", "The remaining notes are on the crystal's structure and ground state.", "Learned potentials relaxed some other structures of this formula and put them higher, and DFT didn't calculate them, so one may still be lower."]}, "run_times": {"this_property": ["Our DFT code, r²SCAN single point (24 atoms, 3×3×3 k-mesh): 19 s on 4 vCPUs (AMD EPYC).", "Our DFT code, HSE06 single point with band energies, 3 runs (24 atoms, 45 k-points): from 5.8 min (bands at 2 k-points) to 7.0 min (bands at 4 k-points) on 32 vCPUs (AMD EPYC), summing to 19 min.", "Our DFT code, r²SCAN single point with band energies (24 atoms, 45 k-points, bands at 4 k-points): 13 s on 16 vCPUs (AMD EPYC).", "Our DFT code, r²SCAN DFPT permittivity and Born charges with their ground state (24 atoms, 3×3×3 k-mesh): 11 min on 16 vCPUs (AMD EPYC).", "Our DFT code, r²SCAN DFPT Γ-point phonons with their ground state (24 atoms, 3×3×3 k-mesh): 77 min on 16 vCPUs (AMD EPYC).", "pydefect, finite-size charge corrections, 11 runs: 2 to 4 s each on 4 vCPUs, summing to 29 s.", "Its runs, timed or not, include those on the perfect crystal, and any on an element, but not those behind its hull of competing phases."]}}